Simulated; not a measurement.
{"formula": "CoNi14Al", "space_group": "Amm2", "property": "orbital make-up of the electronic states", "method": {"name": "r²SCAN, with Löwdin's projections of the states", "program": "our DFT code", "known_error": "In our tests on 61 crystals, our DFT code and VASP agreed within 0.05 eV on a centre and 1 point on a share nine times in ten, but another choice of orbitals often changes a share by 10 to 60% of itself, and typically moves a centre by 0.1 eV, or by 0.3 for an early metal's d and 0.7 for a metal's p."}, "notes": ["Our DFT code projects the states on free atoms' orbitals, made orthogonal by Löwdin's method, and our own script averages over energy, so counts and shares are approximate.", "A shell's centre is the mean energy of the middle 80% of its filled states, over all its element's atoms, and its marks are the means around their 10% and 90% points. Its count includes its share of the bonds, so a formally empty shell has one too.", "Energies are from the Fermi level, and states are counted down to −12 eV, or −17 for Al 3p. A shell may have gaps between its marks, so its centre is a mean and needn't be a level. Weight in a distant band can pull a mark far out, and the centre too.", "Densities of states are of both spins, and are converged to about 5%, except beside narrow peaks and in dips. Those at the Fermi level are averaged over about 0.1 eV, so beside a steep edge they take in its tail.", "The rest of the states lies in shells that aren't named, such as most elements' outer s, or in no orbital, as between the atoms. Most metals' empty p shells aren't projected on, so their neighbours' counts and shares take in part of that weight.", "The remaining notes are on the crystal's structure and ground state.", "r²SCAN puts the magnetic metals Cr, Fe and Co too low in energy beside many of their compounds, so one that has been made can seem unstable, most of all where that element is among its competing phases.", "r²SCAN can give a metal moments that are too large, or that the real one lacks, and can choose the wrong order."], "values": {"filled_shells": {"Co 3d": {"electrons_per_atom": 7.8, "centre_eV": -2.71, "lower_mark_eV": -4.7, "upper_mark_eV": -0.7}, "Ni 3d": {"electrons_per_atom": 8.8, "centre_eV": -2.31, "lower_mark_eV": -4.3, "upper_mark_eV": -0.7}, "Al 3p": {"electrons_per_atom": 2.6, "centre_eV": -4.51, "lower_mark_eV": -7.1, "upper_mark_eV": -1.5}}, "states_at_the_fermi_level_per_eV_per_atom": 1.09, "mean_states_per_eV_per_atom_in_ranges_from_the_fermi_level": {"−1.5 to 0 eV": 1.73, "−0.3 to 0 eV": 1.09, "0 to 0.3 eV": 1.08, "0 to 1.5 eV": 0.66}, "shares_at_the_fermi_level_percent": {"Ni 3d": 84, "Co 3d": 6, "Al 3p": 1, "the rest": 8}, "states_at_the_fermi_level_per_eV_per_atom_of_its_element": {"Co 3d": 1.11, "Ni 3d": 1.05, "Al 3p": 0.21}}, "structure": {"cell": {"a": 8.076, "b": 4.939, "c": 8.551}, "sites": [["Co", "2a", 0, 0, 0], ["Ni", "2b", 0.5, 0, 0.1692], ["Ni", "2b", 0.5, 0, 0.6699], ["Ni", "4c", 0.2491, 0, 0.837], ["Ni", "4c", 0.2512, 0, 0.3364], ["Ni", "4d", 0, 0.2492, 0.7514], ["Ni", "4e", 0.5, 0.2503, 0.4186], ["Ni", "8f", 0.25, 0.2489, 0.0863], ["Al", "2a", 0, 0, 0.5014]], "relaxed_in": "r²SCAN", "starting_structure": "a calculated one from the Alexandria database"}, "ground_state": {"method": "r²SCAN", "program": "our DFT code", "energy_above_hull_meV_per_atom": 45, "magnetic_order": "ferromagnetic"}, "notes_on_the_results": {"notes": ["Within 1.5 eV of the Fermi level the density of states, per eV and atom and averaged over about 0.1 eV, is highest (2.87) at −1.15 eV. Within 1.5 eV of the Fermi level it is lowest (0.31) at the upper end of that range."]}, "run_times": {"this_property": ["Our DFT code, r²SCAN single point with density of states (16 atoms, 320 k-points, 1,800-point k-mesh for the density of states, spin-polarised): 3.9 min on 16 vCPUs (AMD EPYC)."]}}